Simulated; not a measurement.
{"film": "amorphous Sn–Zn oxide (Sn:Zn = 2:1)", "defect": "one added H", "series": "Added H atoms in amorphous Sn–Zn oxide (Sn:Zn = 2:1), from site to site", "method": "Plane-wave PAW DFT in our DFT code, at the one k-point (¼, ¼, ¼) and at the film's own fixed lattice. r²SCAN found the structures, with the middle of a smooth cutoff at 330 eV in the searches and then at 540 eV. HSE06, DD-PBE0 and HISS are single points at those structures, at 510 eV. DD-PBE0 has 1/ε∞ = 0.261 of exact exchange, by the film's calculated ε∞, and HISS is a double range-separated hybrid. An even number of electrons was relaxed without spin, and then tested for a lower magnetic state in r²SCAN, but in the hybrids only at saddles with a narrow gap. \"HSE06, relaxed\" is no single point, but has each structure converged again in HSE06. At each charge DFT relaxed starting structures about the site, and for a full shell that stayed there a learned potential proposed more. The lowest form at the site was taken, which needn't be the lowest in the cell. Where hops were searched, it then settled, step by step, into any lower minimum that it reaches with its electrons kept, either over less than 0.2 eV or, if that minimum is no hop away, by a way no higher than its lowest hop. Values are for the settled form unless they say otherwise. H was searched throughout one sphere, of radius 3.5 Å about an O, so its forms lie at different places. At +1 it's a hydroxyl. At −1 it was searched as H⁻ on metal, and separately as a hydroxyl beside two electrons that metals trap within 4.2 Å of the H, and a level takes the lower of those in each method unless it says otherwise. That second search mostly began by drawing two metals together as the O between them made way, or by making room for a lone pair on any Sn, Sb or Ge. It had no learned potential, hops or settling, so how fast its form arises is unknown, and charge 0 wasn't started from it. A hop moves an O or H by over 1.5 Å to another site, or changes what an H is bonded to. It keeps any trapped electrons at every minimum and saddle on its way, and in r²SCAN has a barrier back of at least 0.15 eV. Its barrier is r²SCAN's highest saddle over the start, with no zero-point energy or correction for images. Where it has several, those within 0.1 eV of that one were tested too, and some lower ones, as where its prefactor is large. Its rate adds the waiting time over any of them that lengthens the wait by a quarter or more in some method. An untested one may still be the slowest. A rate is along that one way, and counts no time in any minimum but the start. A hop's end may fall further. A single hop may be undone, so these aren't the activation energies of diffusion. Climbing-image nudged elastic bands (NEBs) ran towards the likeliest neighbouring minima. A saddle was sought at each hump, and any that converged was relaxed down both sides, until saddles, or NEBs with no hump, joined the two ends, or a few rounds had run. The lowest hops found are given, with each sort of end in turn. Rates are from harmonic transition-state theory with quantum modes and no thermal expansion, times Skodje and Truhlar's tunnelling factor for a parabolic barrier. A prefactor is one saddle's rate divided by exp(−barrier/kT), so it includes the zero-point energy, which the barrier leaves out. Every method's rate has r²SCAN's prefactor, in which any other mode within 15 cm⁻¹ of zero counts as 15. The modes are the whole cell's, at the lower cutoff. Structures and charges are r²SCAN's. A metal counts as bonded to O and to H within 2.6 and 2.35 Å for Sn and 2.5 and 2.25 Å for Zn. A bond to O is broken or made if it passes that by 0.15 Å on both sides. Coordinates are in Å from the O, the vacant site, the H or the middle of two H.", "film's_making": "The film is modelled by 6 cubic and periodic cells of 152 atoms, with no surface and no hydrogen of their own. They're fully oxidised (Sn at +4, Zn at +2), so no cation dopes them, and they have no carriers. A learned potential cooled each from a melt, at 30 K/ps from 1,900 to 700 K, at no pressure. Its cations began mixed at random, and cells so small can't show whether they would separate. r²SCAN relaxed the cells to zero pressure, though a cube keeps a shear stress, mostly of 1 to 2 GPa, and aged them: it put a vacancy (neutral, and +2) or a proton at each O, or a hydride beside each metal atom, relaxed, undid that and relaxed again, and kept forms that were over 0.04 eV lower with no O–O or metal–metal bond. A wider search can still find lower ones. A sputtered or ALD film isn't made so, and its structure may differ.", "known_errors": "A random sample of defects was repeated, across some tens of amorphous oxides of In or Sn with various other cations. At the same structures, 55 r²SCAN barriers differed in VASP by 0.04 eV (root mean square; 5% of their mean). Against the RPA at the same structures, 227 barriers differed by 14% of their mean in r²SCAN, 8% in HSE06, 7% in DD-PBE0 and 18% in HISS (root mean squares). On average r²SCAN's were 7% lower, and HISS's 7% higher. The following tests are of the same methods in amorphous In–Ga–Zn oxides, and not in this film. At 34 sites r²SCAN's search was repeated with twice the effort and another seed. Of their 50 lowest barriers, 37 stayed within 0.05 eV. The rest moved by a median of 24%, and three several-fold, mostly as the defect began in another form. At the full cutoff and with opposite finite differences, 12 hops' r²SCAN prefactors moved by 0.08 of a decade (root mean square; 20%), but the harmonic approximation itself wasn't tested. Converged again in cells eight times as large, in r²SCAN at the lower cutoff, 61 barriers moved by 0.10 eV (root mean square; 12% of their mean), and most where the defect rearranges the film widely. Nine more had saddles whose filled level lay over r²SCAN's conduction edge or within 0.3 eV of it, and at least four of those ionised. Even with their electrons kept at the defect, the nine fell by 25% on average (17% in HSE06 at those structures), and two by over 75%. ", "lab_check": "Nothing that this method gives for defects in this film has been checked against measurements. Against six measured amorphous oxides with Sn or Mg, HSE06's gaps were on average 31% too narrow, and HISS's and DD-PBE0's 12 and 15% off (root mean squares). What follows is of the same method in oxides of In, Ga and Zn alone. We found no measurement of single hops in a film, or of H⁻'s, so only H⁺'s long-range diffusion was tested. For H⁺ in crystalline In₂O₃, HSE06's diffusivity at 450 °C was 6 times the measured one, within our bar of 30 times, but its activation energy was 44% (0.21 eV) too high, which misses our bar of 25%. In amorphous InGaZnO₄, HSE06's diffusivity (a geometric mean of eight cells) was off from four measured ones by a factor of 12 (from the logarithms' root mean square), within the bar of 30, being about 12 times too low at 100 °C and 19 times too high at 400. Its activation energy was 54% (0.44 eV) over the slope through those four, which misses the bar of 25%, and the other methods' were 46 to 68% over. The search was widened after the first comparison, in which HSE06 had a factor of 14 and 61%. The four are from one study, by way of a later paper's figure, of films rich in H whose ratio we took to be 1:1:1, and don't lie on one line: deuterium's slope up to 200 °C is 0.89 eV, and H's from 300 °C is 1.29. In crystalline ZnO, where we set no bar as measured slopes disagree, HSE06's diffusivity at 300 °C was about 85 times two measured ones, which traps may lower. Models of films' anneals and transistors' drift that were built on like calculations have missed their tests against measurements.", "cell": {"atoms": "Sn38 Zn19 O95", "side_Å": 12.23, "film's_density_g/cm³": 6.33}, "site": "cell 4, site 80, an O that was chosen at random, apart from its cell's others", "charges": [{"charge": "+1", "start": {"hydrogen_is": "a hydroxyl", "hydrogen": [{"nearest_O_Å": 1.001, "next_O_Å": 1.65, "between_those_O_Å": 2.65, "nearest_O's_metals": "Zn at 1.98 Å (4 O), Sn at 2.04 Å (6 O), Zn at 2.47 Å (5 O)", "Bader_charge_e": 0.63}]}, "search": "36 relaxations at neighbouring places, 51 NEBs and 53 saddles", "hops": [{"hop": "the proton moves to another O", "saddles_on_the_way": 2, "at_the_highest": "H turns on its O", "H_moves_Å": [3.05], "film's_change": {"furthest_move": "O by 0.51 Å", "move_over_0.5_Å": "1 O", "bonds_broken": "1 Zn–O"}, "saddle": {"its_unstable_mode_moves_most": "H", "hydrogen": [{"nearest_O_Å": 0.965, "next_O_Å": 2.47, "between_those_O_Å": 2.76, "nearest_O's_metals": "Zn at 1.96 Å (4 O), Sn at 2.03 Å (6 O)", "Bader_charge_e": 0.55}], "atoms_within_3.5_Å_of_the_moving_H_xyz": "H 0.00 0.00 0.00; O 0.39 -0.85 -0.22; Zn -0.12 2.25 0.10; Zn -2.32 -0.28 -0.17; Sn 2.02 -0.89 0.98; Zn 0.58 -0.99 -2.18; O 0.87 0.12 2.31; O 0.65 1.67 -1.72; O -1.93 1.60 0.09; O -1.75 -0.73 1.75; O 1.79 2.05 0.78; O -1.13 -0.23 -2.67; O 3.16 0.09 -0.45; Sn -0.42 -1.35 3.07; O -0.73 -3.33 0.72; O -2.67 -1.93 -1.17; O 1.21 -2.43 2.21", "imaginary_wavenumber_cm⁻¹": 156}, "end": {"hydrogen_is": "a hydroxyl", "hydrogen": [{"nearest_O_Å": 1.016, "next_O_Å": 1.58, "between_those_O_Å": 2.59, "nearest_O's_metals": "Sn at 2.14 Å (6 O), Sn at 2.24 Å (6 O), Zn at 2.27 Å (5 O)", "Bader_charge_e": 0.61}]}, "end_over_the_start_eV": {"r²SCAN": 0.36, "HSE06": 0.32, "DD-PBE0": 0.32, "HISS": 0.27, "HSE06, relaxed": 0.34}, "barrier_eV": {"r²SCAN": 0.52, "HSE06": 0.5, "DD-PBE0": 0.5, "HISS": 0.46, "HSE06, relaxed": 0.5}, "barrier's_range_across_methods": {"eV": 0.06, "percent_of_their_mean": 13}, "zero-point_change_eV": 0.0, "other_saddles_that_slow_it": [{"over_r²SCAN's_highest_eV": {"r²SCAN": -0.08, "HSE06": -0.06, "DD-PBE0": -0.05, "HISS": -0.01}, "imaginary_wavenumber_cm⁻¹": 740, "zero-point_change_eV": -0.09, "prefactor_THz": {"100 °C": 4.6, "250 °C": 2.1, "400 °C": 1.3}}], "rates": {"100 °C": {"prefactor_THz": 1.0, "log10_of_the_rate_per_second": {"r²SCAN": 4.9, "HSE06": 5.2, "DD-PBE0": 5.2, "HISS": 5.7, "HSE06, relaxed": 5.2}, "range_in_decades": 0.8, "H's_rate_over_D's": 1.2}, "250 °C": {"prefactor_THz": 1.1, "log10_of_the_rate_per_second": {"r²SCAN": 7.0, "HSE06": 7.2, "DD-PBE0": 7.2, "HISS": 7.5, "HSE06, relaxed": 7.2}, "range_in_decades": 0.5, "H's_rate_over_D's": 1.2}, "400 °C": {"prefactor_THz": 1.2, "log10_of_the_rate_per_second": {"r²SCAN": 8.1, "HSE06": 8.2, "DD-PBE0": 8.2, "HISS": 8.4, "HSE06, relaxed": 8.2}, "range_in_decades": 0.3, "H's_rate_over_D's": 1.3}}, "notes": ["Its rates, and H's over D's (in r²SCAN), count the other saddle given too, while the barrier and the prefactor beside them are those of r²SCAN's highest alone. A height over it is from single points at both saddles, as the search left them, with spin tested only at a narrow gap. Relaxed HSE06 takes HSE06's."]}, {"hop": "the proton moves to another O", "saddles_on_the_way": 2, "H_moves_Å": [2.95], "film's_change": {"furthest_move": "Zn by 0.90 Å", "move_over_0.5_Å": "2 Zn", "bonds_broken": "2 Zn–O", "bonds_made": "1 Zn–O"}, "saddle": {"its_unstable_mode_moves_most": "H", "hydrogen": [{"nearest_O_Å": 0.989, "next_O_Å": 1.76, "between_those_O_Å": 2.65, "nearest_O's_metals": "Sn at 2.04 Å (6 O), Sn at 2.08 Å (6 O)", "Bader_charge_e": 0.63}], "atoms_within_3.5_Å_of_the_moving_H_xyz": "H 0.00 0.00 0.00; O -0.66 -0.42 0.60; O 1.17 -0.20 -1.30; Zn -0.89 0.23 -1.83; O 1.76 0.54 1.31; O -0.92 1.97 -1.03; Sn 0.54 -0.91 2.17; Sn 2.81 -0.39 -0.18; Sn -2.62 -0.06 1.18; Zn 0.93 2.53 -1.02; O 0.28 -2.94 -0.44; O 2.13 -1.98 1.14; O -1.64 -1.51 -2.37; O 0.78 3.04 1.29; O -2.39 1.92 1.44; O -3.36 0.08 -0.70; O -1.55 -0.44 3.08", "imaginary_wavenumber_cm⁻¹": 418}, "end": {"hydrogen_is": "a hydroxyl", "hydrogen": [{"nearest_O_Å": 1.008, "next_O_Å": 1.7, "between_those_O_Å": 2.55, "nearest_O's_metals": "Sn at 2.07 Å (6 O), Sn at 2.08 Å (6 O), Zn at 2.27 Å (5 O)", "Bader_charge_e": 0.63}]}, "end_over_the_start_eV": {"r²SCAN": 0.66, "HSE06": 0.67, "DD-PBE0": 0.67, "HISS": 0.68, "HSE06, relaxed": 0.69}, "barrier_eV": {"r²SCAN": 1.02, "HSE06": 1.08, "DD-PBE0": 1.09, "HISS": 1.16, "HSE06, relaxed": 1.11}, "barrier's_range_across_methods": {"eV": 0.14, "percent_of_their_mean": 13}, "zero-point_change_eV": -0.05, "rates": {"100 °C": {"prefactor_THz": 12.0, "log10_of_the_rate_per_second": {"r²SCAN": -0.8, "HSE06": -1.6, "DD-PBE0": -1.6, "HISS": -2.7, "HSE06, relaxed": -1.9}, "range_in_decades": 1.9, "H's_rate_over_D's": 1.6}, "250 °C": {"prefactor_THz": 9.2, "log10_of_the_rate_per_second": {"r²SCAN": 3.1, "HSE06": 2.5, "DD-PBE0": 2.5, "HISS": 1.8, "HSE06, relaxed": 2.3}, "range_in_decades": 1.3, "H's_rate_over_D's": 1.4}, "400 °C": {"prefactor_THz": 8.5, "log10_of_the_rate_per_second": {"r²SCAN": 5.3, "HSE06": 4.8, "DD-PBE0": 4.8, "HISS": 4.2, "HSE06, relaxed": 4.6}, "range_in_decades": 1.0, "H's_rate_over_D's": 1.4}}}, {"hop": "the proton moves to another O", "saddles_on_the_way": 3, "at_the_highest": "H turns on its O", "H_moves_Å": [2.79], "film's_change": {"furthest_move": "Zn by 1.22 Å", "move_over_0.5_Å": "1 Zn", "bonds_broken": "1 Sn–O and 2 Zn–O", "bonds_made": "1 Sn–O and 1 Zn–O"}, "saddle": {"its_unstable_mode_moves_most": "H", "hydrogen": [{"nearest_O_Å": 0.967, "next_O_Å": 2.09, "between_those_O_Å": 2.65, "nearest_O's_metals": "Sn at 2.08 Å (6 O), Sn at 2.12 Å (6 O)", "Bader_charge_e": 0.53}], "atoms_within_3.5_Å_of_the_moving_H_xyz": "H 0.00 0.00 0.00; O -0.64 0.72 0.01; O -0.40 -1.56 1.33; Sn -1.37 0.16 -1.85; Sn 1.48 -0.73 1.70; O -0.47 -1.62 -1.69; Sn -1.97 -0.23 1.36; Zn 2.04 -0.02 -1.31; O 1.35 1.29 1.61; O 2.04 -1.51 -0.07; O 0.57 0.85 -2.49; O -2.70 -0.69 -0.51; O -1.14 0.72 2.97; O 0.59 3.16 -0.77", "imaginary_wavenumber_cm⁻¹": 275}, "end": {"hydrogen_is": "a hydroxyl", "hydrogen": [{"nearest_O_Å": 1.008, "next_O_Å": 1.74, "between_those_O_Å": 2.54, "nearest_O's_metals": "Sn at 2.13 Å (6 O), Sn at 2.22 Å (6 O), Sn at 2.47 Å (6 O)", "Bader_charge_e": 0.6}]}, "end_over_the_start_eV": {"r²SCAN": 1.01, "HSE06": 0.92, "DD-PBE0": 0.91, "HISS": 0.8, "HSE06, relaxed": 0.96}, "barrier_eV": {"r²SCAN": 1.18, "HSE06": 1.07, "DD-PBE0": 1.05, "HISS": 0.88, "HSE06, relaxed": 1.08}, "barrier's_range_across_methods": {"eV": 0.31, "percent_of_their_mean": 29}, "zero-point_change_eV": 0.05, "rates": {"100 °C": {"prefactor_THz": 0.29, "log10_of_the_rate_per_second": {"r²SCAN": -4.5, "HSE06": -2.9, "DD-PBE0": -2.7, "HISS": -0.4, "HSE06, relaxed": -3.1}, "range_in_decades": 4.1, "H's_rate_over_D's": 1.0}, "250 °C": {"prefactor_THz": 0.44, "log10_of_the_rate_per_second": {"r²SCAN": 0.2, "HSE06": 1.4, "DD-PBE0": 1.5, "HISS": 3.2, "HSE06, relaxed": 1.3}, "range_in_decades": 3.0, "H's_rate_over_D's": 1.0}, "400 °C": {"prefactor_THz": 0.55, "log10_of_the_rate_per_second": {"r²SCAN": 2.9, "HSE06": 3.8, "DD-PBE0": 3.9, "HISS": 5.2, "HSE06, relaxed": 3.7}, "range_in_decades": 2.3, "H's_rate_over_D's": 1.0}}}], "notes": ["It also shifts to and from a neighbouring place, over less than 0.2 eV and with too low a barrier back to count as a hop."]}, {"charge": "−1", "start": {"hydrogen_is": "H on metal", "hydrogen": [{"nearest_O_Å": 2.396, "its_metals": "Sn at 1.74 Å (5 O), Zn at 2.03 Å (4 O)", "Bader_charge_e": -0.4}]}, "search": "22 relaxations at neighbouring places, 11 NEBs and 17 saddles", "ionising": "It can give electrons to the conduction band, as it becomes a hydroxyl. In r²SCAN the lowest such way found has its top 0.58 eV over the start. That is only an upper bound, and has no rate, since the band lies well over its true edge at this k-point. That way is lower than any hop that was found at this charge, so in r²SCAN it would probably ionise first.", "hops": [{"hop": "H moves among the metals", "saddles_on_the_way": 1, "H_moves_Å": [3.6], "film's_change": {"furthest_move": "O by 0.75 Å", "move_over_0.5_Å": "2 O", "bonds_broken": "2 Sn–O and 1 Zn–O", "bonds_made": "1 Sn–O and 1 Zn–O"}, "saddle": {"its_unstable_mode_moves_most": "H", "hydrogen": [{"nearest_O_Å": 2.206, "its_metals": "Zn at 1.90 Å (3 O), Sn at 1.98 Å (6 O)", "Bader_charge_e": -0.43}], "atoms_within_3.5_Å_of_the_moving_H_xyz": "H 0.00 0.00 0.00; Zn -0.82 -1.04 1.36; Sn 1.27 -0.53 -1.42; O 1.83 -1.10 0.54; O -0.73 -1.02 -1.98; O -0.45 0.66 2.31; O 0.36 1.35 -2.18; O -2.56 -0.08 0.93; O -1.69 2.04 -0.86; Zn 2.46 0.50 1.52; Sn -2.00 1.81 1.22; Sn -1.66 0.79 -2.48; Sn 0.14 2.97 -0.93; O 2.93 0.71 -1.08; O -0.46 3.15 1.01; O -1.00 -3.32 0.06", "imaginary_wavenumber_cm⁻¹": 215}, "end": {"hydrogen_is": "H on metal", "hydrogen": [{"nearest_O_Å": 2.317, "its_metals": "Zn at 1.56 Å (3 O), Sn at 2.02 Å (5 O)", "Bader_charge_e": -0.42}]}, "end_over_the_start_eV": {"r²SCAN": 0.57, "HSE06": 0.47, "DD-PBE0": 0.46, "HISS": 0.33, "HSE06, relaxed": 0.47}, "barrier_eV": {"r²SCAN": 1.26, "HSE06": 1.28, "DD-PBE0": 1.29, "HISS": 1.41, "HSE06, relaxed": 1.26}, "barrier's_range_across_methods": {"eV": 0.15, "percent_of_their_mean": 11}, "zero-point_change_eV": -0.05, "rates": {"100 °C": {"prefactor_THz": 72.0, "log10_of_the_rate_per_second": {"r²SCAN": -3.2, "HSE06": -3.4, "DD-PBE0": -3.6, "HISS": -5.2, "HSE06, relaxed": -3.2}, "range_in_decades": 2.0, "H's_rate_over_D's": 1.6}, "250 °C": {"prefactor_THz": 53.0, "log10_of_the_rate_per_second": {"r²SCAN": 1.6, "HSE06": 1.4, "DD-PBE0": 1.3, "HISS": 0.2, "HSE06, relaxed": 1.6}, "range_in_decades": 1.4, "H's_rate_over_D's": 1.4}, "400 °C": {"prefactor_THz": 45.0, "log10_of_the_rate_per_second": {"r²SCAN": 4.2, "HSE06": 4.1, "DD-PBE0": 4.0, "HISS": 3.1, "HSE06, relaxed": 4.2}, "range_in_decades": 1.1, "H's_rate_over_D's": 1.3}}}, {"hop": "H moves among the metals", "saddles_on_the_way": 2, "H_moves_Å": [4.01], "film's_change": {"furthest_move": "O by 0.71 Å", "move_over_0.5_Å": "2 O", "bonds_broken": "2 Sn–O", "bonds_made": "1 Sn–O and 1 Zn–O"}, "saddle": {"its_unstable_mode_moves_most": "H", "hydrogen": [{"nearest_O_Å": 1.898, "its_metals": "Sn at 1.63 Å (4 O), Sn at 2.34 Å (6 O)", "Bader_charge_e": -0.17}], "atoms_within_3.5_Å_of_the_moving_H_xyz": "H 0.00 0.00 0.00; Sn 0.45 -0.96 1.25; O -0.84 1.70 0.13; O 1.29 -0.76 -1.53; Sn 0.52 1.04 -2.03; O -1.61 0.20 -1.71; O -1.77 -1.04 1.25; O 2.00 0.49 1.63; Sn -2.58 0.64 0.18; O 1.41 2.35 -0.69; O 1.07 -2.89 1.13; Zn 3.21 -0.56 -1.23; Sn -0.90 2.92 1.71", "imaginary_wavenumber_cm⁻¹": 395}, "end": {"hydrogen_is": "H on metal", "hydrogen": [{"nearest_O_Å": 2.237, "its_metals": "Sn at 1.69 Å (5 O)", "Bader_charge_e": -0.28}]}, "end_over_the_start_eV": {"r²SCAN": 0.73, "HSE06": 0.65, "DD-PBE0": 0.65, "HISS": 0.64, "HSE06, relaxed": 0.64}, "barrier_eV": {"r²SCAN": 1.86, "HSE06": 1.8, "DD-PBE0": 1.81, "HISS": 1.94, "HSE06, relaxed": 1.79}, "barrier's_range_across_methods": {"eV": 0.15, "percent_of_their_mean": 8}, "zero-point_change_eV": -0.01, "rates": {"100 °C": {"prefactor_THz": 25.0, "log10_of_the_rate_per_second": {"r²SCAN": -11.7, "HSE06": -10.9, "DD-PBE0": -11.1, "HISS": -12.7, "HSE06, relaxed": -10.7}, "range_in_decades": 2.0, "H's_rate_over_D's": 1.3}, "250 °C": {"prefactor_THz": 27.0, "log10_of_the_rate_per_second": {"r²SCAN": -4.4, "HSE06": -3.9, "DD-PBE0": -4.0, "HISS": -5.2, "HSE06, relaxed": -3.8}, "range_in_decades": 1.4, "H's_rate_over_D's": 1.3}, "400 °C": {"prefactor_THz": 29.0, "log10_of_the_rate_per_second": {"r²SCAN": -0.4, "HSE06": 0.0, "DD-PBE0": -0.1, "HISS": -1.0, "HSE06, relaxed": 0.1}, "range_in_decades": 1.1, "H's_rate_over_D's": 1.3}}}]}], "note_on_the_runs": "A run of rough relaxations has up to four, with the time of all and the steps of the longest.", "run_times": ["rough r²SCAN relaxations of a search, in our DFT code, 17 runs (153 atoms): 152 to 1,025 s each on 4 vCPUs (AMD EPYC, AMD EPYC 9755, Intel Xeon).", "rough r²SCAN bands, with their saddles and descents, in our DFT code, 62 runs (153 atoms): 210 to 4,454 s each on 4 vCPUs (AMD EPYC, AMD EPYC 9755, Intel Xeon).", "r²SCAN saddle search and single point, in our DFT code, 6 runs (153 atoms): 175 to 496 s each on 8 vCPUs (AMD EPYC, Intel Xeon).", "single points in HSE06, DD-PBE0, HISS, with the search for lower states, in our DFT code, 10 runs (153 atoms): 35 to 57 s each on one H100.", "HSE06 saddle search and single point, in our DFT code, 5 runs (153 atoms): 27 to 42 s each on one H100.", "r²SCAN relaxation and single point, in our DFT code, 5 runs (153 atoms): 145 to 368 s each on 8 vCPUs (AMD EPYC, Intel Xeon).", "HSE06 relaxation and single point, in our DFT code, 5 runs (153 atoms): 21 to 39 s each on one H100.", "the whole cell's rough r²SCAN force constants, by finite differences, in our DFT code, 8 runs (153 atoms): 142 to 191 s each on one H100.", "single points in r²SCAN, HSE06, DD-PBE0, HISS, with the search for lower states, in our DFT code, 2 runs (153 atoms): 38 to 51 s each on one H100."]}